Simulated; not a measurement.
{"formula": "RbMg2Cl5", "space_group": "Cmcm", "property": "refractive index and optical absorption", "method": {"name": "r²SCAN+rVV10 by independent particles, moved to HSE06's gap, without excitons, local fields, phonons or spin–orbit coupling", "program": "dft", "known_error": "In our tests on 54 crystals with direct gaps over 1.2 eV, it missed the refractive index measured below the gap by 3% on average, while Abbe numbers were about a quarter too high, and absorption near the edge was often only half the measured."}, "notes": ["The onsets rest on HSE06's gap, which is too narrow in such halides, and leave out excitons, which lower a real edge and so take back part of that error. In our tests on five, that gap lay from 1.5 eV under the measured edge of absorption to 0.3 above it.", "The remaining notes are on the crystal's structure and ground state.", "The gap of a halide in r²SCAN+rVV10 is typically 25 to 35% too narrow, by our tests."], "values": {"refractive_index_at_long_wavelengths": 1.69, "electronic_permittivity": 2.87, "refractive_index_at_589_nm": 1.71, "refractive_index_at_589_nm_by_polarisation": {"along a": 1.72, "along b": 1.71, "along c": 1.72}, "birefringence_at_long_wavelengths": 0.008, "birefringence_at_589_nm": 0.009, "abbe_number": 50, "onset_of_direct_absorption_at_1_per_μm_eV": 6.44, "onset_above_band_gap_eV": 0.34, "onset_of_direct_absorption_at_10_per_μm_eV": 7.32, "direct_absorption_at_589_nm_per_μm": 0, "efficiency_of_an_ideal_solar_cell_0.5_μm_thick_by_direct_absorption_percent": 0.0}, "structure": {"cell": {"a": 5.23, "b": 11.606, "c": 12.666}, "sites": [["Rb", "4c", 0, 0.0055, 0.25], ["Mg", "8f", 0, 0.3543, 0.0567], ["Cl", "4c", 0, 0.2904, 0.25], ["Cl", "8f", 0, 0.1633, 0.5345], ["Cl", "8f", 0, 0.4468, 0.6173]], "relaxed_in": "r²SCAN+rVV10", "starting_structure": "a calculated one from the Alexandria database"}, "ground_state": {"method": "r²SCAN+rVV10", "program": "dft", "energy_above_hull_meV_per_atom": 52, "magnetic_order": "none"}, "notes_on_the_results": {"notes": ["Every transition is moved up by 0.62 eV, which makes the least direct gap 6.13 eV, as in HSE06. The band gap in HSE06 is 6.10 eV, and without phonons nothing is absorbed between the two.", "The transition across r²SCAN+rVV10's least direct gap, at Γ, is allowed: its Kane energy 2|p|²/m is 1.12 eV, as a mean over polarisations (0.00 along a, 0.00 along b and 3.4 along c).", "Direct absorption that is under 1 per μm, but can still matter in a thick piece, begins at the least direct gap of 6.13 eV.", "Some polarisation reaches 1 per μm at 6.18 eV, and at 6.55 eV all of them do, a spread of 0.38 eV. By axis, it is first reached at 6.55 eV along a, 6.45 eV along b and 6.18 eV along c.", "Up to 13 eV, the mean ε₂, smoothed by 0.1 eV, has a peak of 5.4 at 9.8 eV."]}, "run_times": {"this_property": ["HSE06 single point with band energies (16 atoms, 24 k-points, bands at 3 k-points): 18 s on 16 vCPUs (Intel Xeon).", "r²SCAN+rVV10 single point with independent-particle optics (16 atoms, 48 k-points, 24-point k-mesh for the optics, 141 bands, k·p interpolation between the k-points): 1.7 min on 4 vCPUs (Intel Xeon).", "r²SCAN+rVV10 single point with independent-particle optics (16 atoms, 48 k-points, 1 k-point for the optics, 45 empty bands): 55 s on 4 vCPUs (Intel Xeon).", "Together these used 15 vCPU-minutes."]}}